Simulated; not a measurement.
{"series": "A free film of ZrO2, 6 layers of cations thick, with 8 in each, at its crystal's own lattice, doped with 1 × (2 Al for Zr and 1 O vacancy) in the cell", "what_changes": "the phase and its face", "about": "These values are gathered from the members' own records, and the series may have further members that aren't given here. A pair of members is compared in the methods that have both. The methods disagree on it if two put it in opposite orders, each by more than any stated margin, and it's otherwise too close to tell if one is within that margin. Signs are counted likewise. A percentage is null where the mean size is within the margin. Agreement between methods doesn't show that they're right.", "quantities": [{"quantity": "the segregation energy from the middle to the top layer, in eV for each atom of the first-named dopant", "methods_and_checks": ["Single points, in VASP unless another code is named, on r²SCAN+rVV10 structures that the learned potential PET-MAD searched, at 0 K with static nuclei. One-shot HSE06 is HSE06's energy and levels on r²SCAN+rVV10's orbitals, without self-consistency. Each member is in the lowest form that was found to keep its phase and its dopants' depth, and their sites in those needn't be alike. r²SCAN+rVV10's segregation energies, against 4 estimated from annealed surfaces (Y in ZrO2 and Al2O3, Ca in MgO and Mg in Al2O3): 143% off on average (our mark is 50%), and 3 are too large in size; 4 of 4 have the right sign. This missed our marks. Their trends across dopants, and the solution energies, are unchecked. A search with twice the effort, from another seed, found a lower form, by over 0.05 eV a cell, in 3 of 35 of the dopants' depths that keep their phase. The largest gain was 1.05 eV a cell, or 70% of their mean solution energy."], "members": [{"member": "monoclinic (P2₁/c), (-111)", "r²SCAN+rVV10": -1.002, "r²SCAN": -0.882, "PBEsol": -0.848, "LDA": -0.948, "one-shot HSE06": -0.788}, {"member": "polar orthorhombic (Pca2₁), (111), with 2 × (OH⁻ added on the polarisation's positive face and H⁺ added on its negative one)", "note": "Its record lists doubts. Its top is the polarisation's negative face.", "r²SCAN+rVV10": -1.133, "r²SCAN": -1.087, "PBEsol": -1.015, "LDA": -1.119, "one-shot HSE06": -1.111}, {"member": "tetragonal (P4₂/nmc), (101)", "note": "Its record lists doubts. With the dopants in the second layer, the O vacancy has ended at or partly at the top face, so the values there include its own segregation.", "r²SCAN+rVV10": -0.431, "r²SCAN": -0.445, "PBEsol": -0.299, "LDA": -0.231, "one-shot HSE06": -0.452}], "agreement": {"margin": 0.03, "all methods": {"on_each_member's_sign": {"agree": 3, "disagree": 0}, "on_each_pair's_order": {"agree": 3, "disagree": 0}}, "r²SCAN against r²SCAN+rVV10": {"on_each_member's_sign": {"agree": 3, "disagree": 0}, "on_each_pair's_order": {"agree": 3, "disagree": 0}, "mean_difference": 0.0507, "mean_absolute_difference_as_percent_of_the_mean_size": 7.0, "mean_absolute_difference_in_changes_between_members_as_percent_of_their_mean_size": 19.1}, "PBEsol against r²SCAN+rVV10": {"on_each_member's_sign": {"agree": 3, "disagree": 0}, "on_each_pair's_order": {"agree": 3, "disagree": 0}, "mean_difference": 0.135, "mean_absolute_difference_as_percent_of_the_mean_size": 15.7, "mean_absolute_difference_in_changes_between_members_as_percent_of_their_mean_size": 5.1}, "LDA against r²SCAN+rVV10": {"on_each_member's_sign": {"agree": 3, "disagree": 0}, "on_each_pair's_order": {"agree": 3, "disagree": 0}, "mean_difference": 0.0893, "mean_absolute_difference_as_percent_of_the_mean_size": 10.4, "mean_absolute_difference_in_changes_between_members_as_percent_of_their_mean_size": 26.5}, "one-shot HSE06 against r²SCAN+rVV10": {"on_each_member's_sign": {"agree": 3, "disagree": 0}, "on_each_pair's_order": {"agree": 3, "disagree": 0}, "mean_difference": 0.0717, "mean_absolute_difference_as_percent_of_the_mean_size": 10.0, "mean_absolute_difference_in_changes_between_members_as_percent_of_their_mean_size": 33.5}}}, {"quantity": "the segregation energy from the middle to the second layer, in eV for each atom of the first-named dopant", "methods_and_checks": ["Single points, in VASP unless another code is named, on r²SCAN+rVV10 structures that the learned potential PET-MAD searched, at 0 K with static nuclei. One-shot HSE06 is HSE06's energy and levels on r²SCAN+rVV10's orbitals, without self-consistency. Each member is in the lowest form that was found to keep its phase and its dopants' depth, and their sites in those needn't be alike. r²SCAN+rVV10's segregation energies, against 4 estimated from annealed surfaces (Y in ZrO2 and Al2O3, Ca in MgO and Mg in Al2O3): 143% off on average (our mark is 50%), and 3 are too large in size; 4 of 4 have the right sign. This missed our marks. Their trends across dopants, and the solution energies, are unchecked. A search with twice the effort, from another seed, found a lower form, by over 0.05 eV a cell, in 3 of 35 of the dopants' depths that keep their phase. The largest gain was 1.05 eV a cell, or 70% of their mean solution energy."], "members": [{"member": "monoclinic (P2₁/c), (-111)", "r²SCAN+rVV10": -0.203, "r²SCAN": -0.171, "PBEsol": -0.239, "LDA": -0.304, "one-shot HSE06": -0.195}, {"member": "tetragonal (P4₂/nmc), (101)", "note": "Its record lists doubts. With the dopants in the second layer, the O vacancy has ended at or partly at the top face, so the values there include its own segregation.", "r²SCAN+rVV10": -0.517, "r²SCAN": -0.512, "PBEsol": -0.459, "LDA": -0.479, "one-shot HSE06": -0.518}], "agreement": {"margin": 0.03, "all methods": {"on_each_member's_sign": {"agree": 2, "disagree": 0}, "on_each_pair's_order": {"agree": 1, "disagree": 0}}, "r²SCAN against r²SCAN+rVV10": {"on_each_member's_sign": {"agree": 2, "disagree": 0}, "on_each_pair's_order": {"agree": 1, "disagree": 0}, "mean_difference": 0.0185, "mean_absolute_difference_as_percent_of_the_mean_size": 5.1, "mean_absolute_difference_in_changes_between_members_as_percent_of_their_mean_size": 8.6}, "PBEsol against r²SCAN+rVV10": {"on_each_member's_sign": {"agree": 2, "disagree": 0}, "on_each_pair's_order": {"agree": 1, "disagree": 0}, "mean_difference": 0.011, "mean_absolute_difference_as_percent_of_the_mean_size": 13.1, "mean_absolute_difference_in_changes_between_members_as_percent_of_their_mean_size": 29.9}, "LDA against r²SCAN+rVV10": {"on_each_member's_sign": {"agree": 2, "disagree": 0}, "on_each_pair's_order": {"agree": 1, "disagree": 0}, "mean_difference": -0.0315, "mean_absolute_difference_as_percent_of_the_mean_size": 19.3, "mean_absolute_difference_in_changes_between_members_as_percent_of_their_mean_size": 44.3}, "one-shot HSE06 against r²SCAN+rVV10": {"on_each_member's_sign": {"agree": 2, "disagree": 0}, "on_each_pair's_order": {"agree": 1, "disagree": 0}, "mean_difference": 0.0035, "mean_absolute_difference_as_percent_of_the_mean_size": 1.3, "mean_absolute_difference_in_changes_between_members_as_percent_of_their_mean_size": 2.9}}}, {"quantity": "the segregation energy from the second to the top layer, in eV for each atom of the first-named dopant", "methods_and_checks": ["Single points, in VASP unless another code is named, on r²SCAN+rVV10 structures that the learned potential PET-MAD searched, at 0 K with static nuclei. One-shot HSE06 is HSE06's energy and levels on r²SCAN+rVV10's orbitals, without self-consistency. Each member is in the lowest form that was found to keep its phase and its dopants' depth, and their sites in those needn't be alike. r²SCAN+rVV10's segregation energies, against 4 estimated from annealed surfaces (Y in ZrO2 and Al2O3, Ca in MgO and Mg in Al2O3): 143% off on average (our mark is 50%), and 3 are too large in size; 4 of 4 have the right sign. This missed our marks. Their trends across dopants, and the solution energies, are unchecked. A search with twice the effort, from another seed, found a lower form, by over 0.05 eV a cell, in 3 of 35 of the dopants' depths that keep their phase. The largest gain was 1.05 eV a cell, or 70% of their mean solution energy."], "members": [{"member": "monoclinic (P2₁/c), (-111)", "r²SCAN+rVV10": -0.799, "r²SCAN": -0.711, "PBEsol": -0.609, "LDA": -0.644, "one-shot HSE06": -0.593}, {"member": "tetragonal (P4₂/nmc), (101)", "note": "Its record lists doubts. With the dopants in the second layer, the O vacancy has ended at or partly at the top face, so the values there include its own segregation.", "r²SCAN+rVV10": 0.086, "r²SCAN": 0.067, "PBEsol": 0.16, "LDA": 0.247, "one-shot HSE06": 0.066}], "agreement": {"margin": 0.03, "all methods": {"on_each_member's_sign": {"agree": 2, "disagree": 0}, "on_each_pair's_order": {"agree": 1, "disagree": 0}}, "r²SCAN against r²SCAN+rVV10": {"on_each_member's_sign": {"agree": 2, "disagree": 0}, "on_each_pair's_order": {"agree": 1, "disagree": 0}, "mean_difference": 0.0345, "mean_absolute_difference_as_percent_of_the_mean_size": 12.1, "mean_absolute_difference_in_changes_between_members_as_percent_of_their_mean_size": 12.1}, "PBEsol against r²SCAN+rVV10": {"on_each_member's_sign": {"agree": 2, "disagree": 0}, "on_each_pair's_order": {"agree": 1, "disagree": 0}, "mean_difference": 0.132, "mean_absolute_difference_as_percent_of_the_mean_size": 29.8, "mean_absolute_difference_in_changes_between_members_as_percent_of_their_mean_size": 13.1}, "LDA against r²SCAN+rVV10": {"on_each_member's_sign": {"agree": 2, "disagree": 0}, "on_each_pair's_order": {"agree": 1, "disagree": 0}, "mean_difference": 0.158, "mean_absolute_difference_as_percent_of_the_mean_size": 35.7, "mean_absolute_difference_in_changes_between_members_as_percent_of_their_mean_size": 0.7}, "one-shot HSE06 against r²SCAN+rVV10": {"on_each_member's_sign": {"agree": 2, "disagree": 0}, "on_each_pair's_order": {"agree": 1, "disagree": 0}, "mean_difference": 0.093, "mean_absolute_difference_as_percent_of_the_mean_size": 25.5, "mean_absolute_difference_in_changes_between_members_as_percent_of_their_mean_size": 25.5}}}, {"quantity": "the solution energy in the middle, against the dopants' and the host's own compounds, in eV for each atom of the first-named dopant", "methods_and_checks": ["Single points, in VASP unless another code is named, on r²SCAN+rVV10 structures that the learned potential PET-MAD searched, at 0 K with static nuclei. One-shot HSE06 is HSE06's energy and levels on r²SCAN+rVV10's orbitals, without self-consistency. Each member is in the lowest form that was found to keep its phase and its dopants' depth, and their sites in those needn't be alike. r²SCAN+rVV10's segregation energies, against 4 estimated from annealed surfaces (Y in ZrO2 and Al2O3, Ca in MgO and Mg in Al2O3): 143% off on average (our mark is 50%), and 3 are too large in size; 4 of 4 have the right sign. This missed our marks. Their trends across dopants, and the solution energies, are unchecked. A search with twice the effort, from another seed, found a lower form, by over 0.05 eV a cell, in 3 of 35 of the dopants' depths that keep their phase. The largest gain was 1.05 eV a cell, or 70% of their mean solution energy."], "members": [{"member": "monoclinic (P2₁/c), (-111)", "r²SCAN+rVV10": 1.689, "r²SCAN": 1.579, "PBEsol": 1.554, "LDA": 1.773, "one-shot HSE06": 1.55}, {"member": "polar orthorhombic (Pca2₁), (111), with 2 × (OH⁻ added on the polarisation's positive face and H⁺ added on its negative one)", "note": "Its record lists doubts. Its top is the polarisation's negative face.", "r²SCAN+rVV10": 1.718, "r²SCAN": 1.624, "PBEsol": 1.53, "LDA": 1.731, "one-shot HSE06": 1.613}, {"member": "tetragonal (P4₂/nmc), (101)", "note": "Its record lists doubts. With the dopants in the second layer, the O vacancy has ended at or partly at the top face, so the values there include its own segregation.", "r²SCAN+rVV10": 1.06, "r²SCAN": 0.964, "PBEsol": 0.891, "LDA": 1.051, "one-shot HSE06": 0.893}], "agreement": {"margin": 0.03, "all methods": {"on_each_member's_sign": {"agree": 3, "disagree": 0}, "on_each_pair's_order": {"agree": 2, "disagree": 1}}, "r²SCAN against r²SCAN+rVV10": {"on_each_member's_sign": {"agree": 3, "disagree": 0}, "on_each_pair's_order": {"agree": 2, "disagree": 0, "too_close_to_tell": 1}, "mean_difference": -0.1, "mean_absolute_difference_as_percent_of_the_mean_size": 6.7, "mean_absolute_difference_in_changes_between_members_as_percent_of_their_mean_size": 2.4}, "PBEsol against r²SCAN+rVV10": {"on_each_member's_sign": {"agree": 3, "disagree": 0}, "on_each_pair's_order": {"agree": 2, "disagree": 0, "too_close_to_tell": 1}, "mean_difference": -0.164, "mean_absolute_difference_as_percent_of_the_mean_size": 11.0, "mean_absolute_difference_in_changes_between_members_as_percent_of_their_mean_size": 8.1}, "LDA against r²SCAN+rVV10": {"on_each_member's_sign": {"agree": 3, "disagree": 0}, "on_each_pair's_order": {"agree": 2, "disagree": 0, "too_close_to_tell": 1}, "mean_difference": 0.0293, "mean_absolute_difference_as_percent_of_the_mean_size": 2.4, "mean_absolute_difference_in_changes_between_members_as_percent_of_their_mean_size": 14.1}, "one-shot HSE06 against r²SCAN+rVV10": {"on_each_member's_sign": {"agree": 3, "disagree": 0}, "on_each_pair's_order": {"agree": 2, "disagree": 0, "too_close_to_tell": 1}, "mean_difference": -0.137, "mean_absolute_difference_as_percent_of_the_mean_size": 9.2, "mean_absolute_difference_in_changes_between_members_as_percent_of_their_mean_size": 9.4}}}, {"quantity": "the solution energy in the top layer, against the dopants' and the host's own compounds, in eV for each atom of the first-named dopant", "methods_and_checks": ["Single points, in VASP unless another code is named, on r²SCAN+rVV10 structures that the learned potential PET-MAD searched, at 0 K with static nuclei. One-shot HSE06 is HSE06's energy and levels on r²SCAN+rVV10's orbitals, without self-consistency. Each member is in the lowest form that was found to keep its phase and its dopants' depth, and their sites in those needn't be alike. r²SCAN+rVV10's segregation energies, against 4 estimated from annealed surfaces (Y in ZrO2 and Al2O3, Ca in MgO and Mg in Al2O3): 143% off on average (our mark is 50%), and 3 are too large in size; 4 of 4 have the right sign. This missed our marks. Their trends across dopants, and the solution energies, are unchecked. A search with twice the effort, from another seed, found a lower form, by over 0.05 eV a cell, in 3 of 35 of the dopants' depths that keep their phase. The largest gain was 1.05 eV a cell, or 70% of their mean solution energy."], "members": [{"member": "monoclinic (P2₁/c), (-111)", "r²SCAN+rVV10": 0.687, "r²SCAN": 0.697, "PBEsol": 0.706, "LDA": 0.825, "one-shot HSE06": 0.762}, {"member": "polar orthorhombic (Pca2₁), (111), with 2 × (OH⁻ added on the polarisation's positive face and H⁺ added on its negative one)", "note": "Its record lists doubts. Its top is the polarisation's negative face.", "r²SCAN+rVV10": 0.585, "r²SCAN": 0.536, "PBEsol": 0.514, "LDA": 0.612, "one-shot HSE06": 0.502}, {"member": "tetragonal (P4₂/nmc), (101)", "note": "Its record lists doubts. With the dopants in the second layer, the O vacancy has ended at or partly at the top face, so the values there include its own segregation.", "r²SCAN+rVV10": 0.629, "r²SCAN": 0.519, "PBEsol": 0.592, "LDA": 0.82, "one-shot HSE06": 0.441}], "agreement": {"margin": 0.03, "all methods": {"on_each_member's_sign": {"agree": 3, "disagree": 0}, "on_each_pair's_order": {"agree": 1, "disagree": 1, "too_close_to_tell": 1}}, "r²SCAN against r²SCAN+rVV10": {"on_each_member's_sign": {"agree": 3, "disagree": 0}, "on_each_pair's_order": {"agree": 2, "disagree": 0, "too_close_to_tell": 1}, "mean_difference": -0.0497, "mean_absolute_difference_as_percent_of_the_mean_size": 8.9, "mean_absolute_difference_in_changes_between_members_as_percent_of_their_mean_size": 117.6}, "PBEsol against r²SCAN+rVV10": {"on_each_member's_sign": {"agree": 3, "disagree": 0}, "on_each_pair's_order": {"agree": 3, "disagree": 0}, "mean_difference": -0.0297, "mean_absolute_difference_as_percent_of_the_mean_size": 6.7, "mean_absolute_difference_in_changes_between_members_as_percent_of_their_mean_size": 88.2}, "LDA against r²SCAN+rVV10": {"on_each_member's_sign": {"agree": 3, "disagree": 0}, "on_each_pair's_order": {"agree": 2, "disagree": 0, "too_close_to_tell": 1}, "mean_difference": 0.119, "mean_absolute_difference_as_percent_of_the_mean_size": 18.7, "mean_absolute_difference_in_changes_between_members_as_percent_of_their_mean_size": 160.8}, "one-shot HSE06 against r²SCAN+rVV10": {"on_each_member's_sign": {"agree": 3, "disagree": 0}, "on_each_pair's_order": {"agree": 2, "disagree": 1}, "mean_difference": -0.0653, "mean_absolute_difference_as_percent_of_the_mean_size": 18.2, "mean_absolute_difference_in_changes_between_members_as_percent_of_their_mean_size": 257.8}}}, {"quantity": "the change in the top's vacuum level over the bottom's, with the dopants in the top layer, in eV", "methods_and_checks": [{"for": ["monoclinic (P2₁/c), (-111)", "tetragonal (P4₂/nmc), (101)"], "about": "Single points, in VASP unless another code is named, on r²SCAN+rVV10 structures that the learned potential PET-MAD searched, at 0 K with static nuclei. One-shot HSE06 is HSE06's energy and levels on r²SCAN+rVV10's orbitals, without self-consistency. Each member is in the lowest form that was found to keep its phase and its dopants' depth, and their sites in those needn't be alike. It hasn't been checked against measurements. A search with twice the effort, from another seed, found a lower form, by over 0.05 eV a cell, in 3 of 35 of the dopants' depths that keep their phase. The largest gain was 1.05 eV a cell, or 70% of their mean solution energy. A doped film often has several nearly tied forms, and which is lowest can change the vacuum's step by 1 eV, or as much as its whole size."}, {"for": ["polar orthorhombic (Pca2₁), (111), with 2 × (OH⁻ added on the polarisation's positive face and H⁺ added on its negative one)"], "about": "Single points, in VASP unless another code is named, on r²SCAN+rVV10 structures that the learned potential PET-MAD searched, at 0 K with static nuclei. One-shot HSE06 is HSE06's energy and levels on r²SCAN+rVV10's orbitals, without self-consistency. Each member is in the lowest form that was found to keep its phase and its dopants' depth, and their sites in those needn't be alike. It hasn't been checked against measurements. A search with twice the effort, from another seed, found a lower form, by over 0.05 eV a cell, in 3 of 35 of the dopants' depths that keep their phase. The largest gain was 1.05 eV a cell, or 70% of their mean solution energy. With hydrogen on the faces, the levels depend on which of several nearly tied arrangements is lowest. In 33 of our first 94 watered films with several forms, those within 0.1 eV of each other differed by over 0.5 eV in the vacuum's step, and by up to 1.9 eV, or 30% of an ionisation energy. A doped film often has several nearly tied forms, and which is lowest can change the vacuum's step by 1 eV, or as much as its whole size."}], "members": [{"member": "monoclinic (P2₁/c), (-111)", "r²SCAN+rVV10": -0.39, "r²SCAN": -0.39, "PBEsol": -0.36, "LDA": -0.36}, {"member": "polar orthorhombic (Pca2₁), (111), with 2 × (OH⁻ added on the polarisation's positive face and H⁺ added on its negative one)", "note": "Its record lists doubts. Its top is the polarisation's negative face.", "r²SCAN+rVV10": 0.13, "r²SCAN": 0.13, "PBEsol": 0.13, "LDA": 0.13}, {"member": "tetragonal (P4₂/nmc), (101)", "note": "Its record lists doubts. With the dopants in the second layer, the O vacancy has ended at or partly at the top face, so the values there include its own segregation.", "r²SCAN+rVV10": 0.07, "r²SCAN": 0.07, "PBEsol": 0.06, "LDA": 0.06}], "agreement": {"margin": 0.05, "all methods": {"on_each_member's_sign": {"agree": 3, "disagree": 0}, "on_each_pair's_order": {"agree": 3, "disagree": 0}}, "r²SCAN against r²SCAN+rVV10": {"on_each_member's_sign": {"agree": 3, "disagree": 0}, "on_each_pair's_order": {"agree": 3, "disagree": 0}, "mean_difference": 0.0, "mean_absolute_difference_as_percent_of_the_mean_size": 0.0, "mean_absolute_difference_in_changes_between_members_as_percent_of_their_mean_size": 0.0}, "PBEsol against r²SCAN+rVV10": {"on_each_member's_sign": {"agree": 3, "disagree": 0}, "on_each_pair's_order": {"agree": 3, "disagree": 0}, "mean_difference": 0.00667, "mean_absolute_difference_as_percent_of_the_mean_size": 6.8, "mean_absolute_difference_in_changes_between_members_as_percent_of_their_mean_size": 7.7}, "LDA against r²SCAN+rVV10": {"on_each_member's_sign": {"agree": 3, "disagree": 0}, "on_each_pair's_order": {"agree": 3, "disagree": 0}, "mean_difference": 0.00667, "mean_absolute_difference_as_percent_of_the_mean_size": 6.8, "mean_absolute_difference_in_changes_between_members_as_percent_of_their_mean_size": 7.7}}}]}